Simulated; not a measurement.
{"formula": "Ca2Rh3Ge", "space_group": "R-3m", "property": "relaxed structure and formation energy", "method": {"name": "r²SCAN", "program": "dft", "known_error": "On alloys and other crystals with few anions or none in our tests, it missed measured formation enthalpies by 0.05 eV per atom and volumes by 1.5% on average. Its competing phases and elements may have used any of our builds. Put on one zero, their energies agreed within 0.13 meV per atom in nine of ten, but about one magnetic run in fifty ended in another state."}, "notes": ["A learned potential took the relaxation's first steps, and DFT finished it. No distortion of lower symmetry was looked for, except any that an order of spins or orbitals brings, so the crystal may be unstable against one.", "The hull is built from a list of measured and predicted phases of these elements, in the same method. Most of those were relaxed by a learned potential and then loosely by DFT, which in a few left the potential's cell as it was.", "In our tests the cohesive energies of 22 transition metals missed by 0.4 eV per atom on average, and a compound carries its elements' errors in proportion.", "The states at the Fermi level are averaged over about 0.1 eV.", "The formation energy is relative to fcc Ca, fcc Rh and diamond Ge.", "Our list of phases has no other structure of this formula, so none was compared."], "structure": {"cell": {"a": 5.529, "c": 11.951}, "sites": [["Ca", "6c", 0, 0, 0.3725], ["Rh", "9d", 0.5, 0, 0.5], ["Ge", "3a", 0, 0, 0]], "relaxed_in": "r²SCAN", "before_relaxation": {"source": "a calculated one from the Open Quantum Materials Database", "space_group": "R-3m", "cell": {"a": 5.583, "c": 12.059}, "sites": [["Ca", "6c", 0, 0, 0.3727], ["Rh", "9d", 0.5, 0, 0.5], ["Ge", "3a", 0, 0, 0]]}}, "values": {"formation_energy_eV_per_atom": -0.681, "energy_above_hull_meV_per_atom": 0, "cohesive_energy_eV_per_atom": 4.74, "band_gap_eV": 0.0, "states_at_fermi_level_per_eV_per_atom": 0.48, "unenhanced_sommerfeld_coefficient_mJ_per_K2_per_mol_of_atoms": 1.14, "density_g_per_cm3": 7.27, "volume_Å3_per_atom": 17.58, "magnetic_order": "none", "dimensions_of_bonding": 3, "is_polar": false, "nearest_neighbours_Å": {"Rh–Ge": 2.55, "Ca–Rh": 2.93}, "neighbours": {"Ca": "9 Rh (3 at 2.93 and 6 at 3.16 Å), 4 Ca (1 at 3.05 and 3 at 3.33 Å) and 3 Ge at 3.23 Å", "Rh": "2 Ge at 2.55 Å, 4 Rh at 2.76 Å and 6 Ca (2 at 2.93 and 4 at 3.16 Å)", "Ge": "6 Rh at 2.55 Å and 6 Ca at 3.23 Å [icosahedron]"}, "lowest_mixture_of_other_formulas": [{"formula": "Ca4Rh4Ge3", "space_group": "C2/c", "share_of_atoms": 0.458, "formation_energy_eV_per_atom": -0.786, "structure_is_by_analogy": true}, {"formula": "CaRh2", "space_group": "P6_3/mmc", "share_of_atoms": 0.375, "formation_energy_eV_per_atom": -0.448, "structure_is_by_analogy": true}, {"formula": "CaRh2Ge", "space_group": "P6_3/mmc", "share_of_atoms": 0.167, "formation_energy_eV_per_atom": -0.722, "structure_is_by_analogy": true}], "energy_above_that_mixture_meV_per_atom": -32}, "notes_on_the_results": {"notes": ["The relaxed crystal is itself among the listed phases, one from OQMD.", "No lower state came from starting with parallel spins."]}, "run_times": {"relaxation_and_ground_state": ["The learned potential PET-MAD, first guess at the structure, which DFT may not use (6 atoms): 15 s on 4 vCPUs (AMD EPYC).", "r²SCAN single point, 5 runs (6 atoms): from 7 s (7×7×7 k-mesh, light settings) to 11 s (10×10×10 k-mesh) on 4 vCPUs (AMD EPYC), summing to 45 s.", "r²SCAN relaxation (6 atoms, 500 k-points, 4 steps): 12 s on 4 vCPUs (AMD EPYC).", "r²SCAN single point with band energies (6 atoms, 484 k-points, bands at 247 k-points): 22 s on 4 vCPUs (AMD EPYC).", "Together these used 6.3 vCPU-minutes."]}}